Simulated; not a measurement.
{"formula": "La2Rh5Zn2Bi", "space_group": "P4/mbm", "property": "optical response and colour of a metal", "method": {"name": "r²SCAN", "program": "dft", "known_error": "In our tests on 21 metals, its reflectance near 633 nm missed the measured one by 4 percentage points in the median, but by 19 to 28 in copper, TiN and AuAl₂, and in an earlier test by 38 in VN."}, "notes": ["The spectrum is that of independent particles, without local fields or spin–orbit coupling. The free electrons' damping isn't calculated, but taken as 0.1 eV. The transitions between bands are smeared by 0.1 eV, and their lifetimes, which would smooth peaks and dips, are left out.", "A reflectance is a flat surface's at normal incidence, and the colour is that of its mirror reflection in daylight. They and ε are means over polarisations. The film is free-standing and has that mean ε, and the sunlight is AM1.5G. The sphere is far smaller than the wavelength, and a value for a range is a mean over photon energy.", "r²SCAN misplaces the f levels of La, so the transitions from or to them are unreliable.", "The lowest plasmon is taken as the first energy at which ε₁ rises through zero with an ε₂ under 2, or under 5 if that zero is sharp. The strongest peak of energy loss can lie far higher. Over 8 eV ε₁ often grazes zero, so the plasmon can be many eV wide, and another zero could have counted. Its energy hasn't been tested against measurement."], "structure": {"cell": {"a": 9.86, "c": 3.744}, "sites": [["La", "4g", 0.1772, 0.6772, 0], ["Rh", "2c", 0, 0.5, 0.5], ["Rh", "8j", 0.0691, 0.2143, 0.5], ["Zn", "4g", 0.381, 0.881, 0], ["Bi", "2a", 0, 0, 0]], "relaxed_in": "r²SCAN", "starting_structure": "a calculated one from the Alexandria database"}, "values": {"unscreened_plasma_energy_of_free_electrons_eV": 3.5, "least_unscreened_plasma_energy_over_polarisations_eV": 2.9, "polarisation_of_plasmon_and_onset": "along c", "lowest_plasmon_eV": 11.03, "interband_onset_eV": null, "reflectance_percent": {"450 nm": 47, "550 nm": 52, "633 nm": 51, "650 nm": 51}, "permittivity_at_633_nm": {"ε1": 5.3, "ε2": 21}, "interband_ε2": {"0.5 eV": 50, "0.75 eV": 26, "1 eV": 27, "1.25 eV": 25, "1.5 eV": 20, "2 eV": 21, "3 eV": 15, "5 eV": 9.9}, "colour_CIELAB": {"L*": 77, "a*": -1, "b*": 4, "C*": 4}, "sunlight_absorbed_by_an_opaque_piece_percent": 47, "daylight_through_a_10_nm_film_percent": 23, "width_of_hyperbolic_range_eV": 0.0, "absorption_of_a_small_sphere_in_water_um2_per_um3": {"400 to 700 nm": 13, "700 to 1350 nm": 5.5}, "mean_interband_ε2_from_800_to_2500_nm": 27}, "ground_state": {"method": "r²SCAN", "program": "dft", "energy_above_hull_meV_per_atom": 58, "magnetic_order": "none"}, "notes_on_the_results": {"notes": ["The free electrons' plasma energy is 3.50 eV (2.9 across c and 4.5 along c). The plasmon is given for light polarised along c, where the crystal conducts best. That polarisation's ε₁ first rises through zero at 0.94 eV, but with an ε₂ of 32 that is too damped to count as a plasmon. The lowest zero that is sharp, or has little loss, is the plasmon at 11.03 eV.", "For light polarised along c, the ε₂ of the transitions between bands is already over 1 at 0.3 eV, the lowest energy that is looked at, so no onset is given. A clear window, in which it stays under 1 just above the plasmon, is looked for only where the plasmon lies under 5 eV.", "At 633 nm, depending on the polarisation, it reflects 50% across c and 55% along c, a contrast of 5 points.", "The absorption of a small sphere of it in water has no strong, clear peak between 0.5 and 5 eV, but rises to 53 μm² per μm³ by 5 eV. The sphere's plasmon needs ε₁ near −3.5 and a small ε₂.", "From 2.13 eV to 2.49 eV, ε₁ is negative for one polarisation and positive for another, and that is the widest of several such stretches. But to count as hyperbolic it has to be larger in size than ε₂ in both, and no such range is 0.05 eV wide. Within that stretch it comes nearest at 2.32 eV, where ε is 3.9 + 18i across c and −2.4 + 19i along c."]}, "run_times": {"this_property": ["r²SCAN single point with independent-particle optics (20 atoms, 192 k-points, 96-point k-mesh for the optics, 354 bands, k·p interpolation between the k-points): 6.5 min on 4 vCPUs (Intel Xeon)."]}}